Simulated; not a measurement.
{"formula": "NiPd14Pt", "space_group": "Amm2", "property": "Bader charges", "method": {"name": "r²SCAN, with Bader's analysis of the density", "program": "our DFT code", "known_error": "In our tests on over 100 crystals, our DFT code's and VASP's mean charges of an element differed by 0.01 e in the median, and by about 0.3 e at most, in perchlorates, where our DFT code's match a calculation with all the electrons."}, "notes": ["A Bader charge is not an oxidation state: in a salt it's usually smaller, and in an alloy it also counts how the atoms share the space.", "Our own script averages the atoms' charges, and gives any maximum of the density on a bond between two like atoms of a non-metal or metalloid to those atoms.", "Electrons between the atoms, as in an electride, count as an atom's unless the density has a maximum there.", "The values leave out spin–orbit coupling.", "The remaining notes are on the crystal's structure and ground state.", "r²SCAN can give a metal moments that are too large, or that the real one lacks, and can choose the wrong order."], "values": {"mean_charges_e": {"Ni": 0.49, "Pd": -0.01, "Pt": -0.31}, "mean_basin_volumes_Å3": {"Ni": 11.1, "Pd": 14.9, "Pt": 17.1}}, "structure": {"cell": {"a": 9.051, "b": 5.494, "c": 9.534}, "sites": [["Ni", "2a", 0, 0, 0], ["Pd", "2b", 0.5, 0, 0.1648], ["Pd", "2b", 0.5, 0, 0.6648], ["Pd", "4c", 0.2476, 0, 0.8334], ["Pd", "4c", 0.2501, 0, 0.3323], ["Pd", "4d", 0, 0.2493, 0.2498], ["Pd", "4e", 0.5, 0.2493, 0.9152], ["Pd", "8f", 0.2458, 0.2483, 0.0812], ["Pt", "2a", 0, 0, 0.4989]], "relaxed_in": "r²SCAN", "starting_structure": "a calculated one from the Alexandria database"}, "ground_state": {"method": "r²SCAN", "program": "our DFT code", "energy_above_hull_meV_per_atom": 25, "magnetic_order": "ferromagnetic"}, "run_times": {"this_property": ["Our DFT code, r²SCAN single point with Bader charges (16 atoms, 1,008 k-points, spin-polarised): 12 min on 16 vCPUs (Intel Xeon)."]}}